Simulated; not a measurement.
{"formula": "V4C2AsP", "space_group": "P-6m2", "property": "relaxed structure and formation energy", "method": {"name": "r²SCAN", "program": "dft", "known_error": "On compounds other than oxides and halides in our tests, it missed measured formation enthalpies by 0.06 eV per atom and volumes by 1.6% on average. Its competing phases and elements may have used any of our builds. Put on one zero, their energies agreed within 0.13 meV per atom in nine of ten, but about one magnetic run in fifty ended in another state."}, "notes": ["A learned potential took the relaxation's first steps, and DFT finished it. No distortion of lower symmetry was looked for, except any that an order of spins or orbitals brings, so the crystal may be unstable against one.", "The hull is built from a list of measured and predicted phases of these elements, in the same method. Most of those were relaxed by a learned potential and then loosely by DFT, which in a few left the potential's cell as it was.", "In our tests the cohesive energies of 22 transition metals missed by 0.4 eV per atom on average, and a compound carries its elements' errors in proportion.", "The states at the Fermi level are averaged over about 0.1 eV.", "A label such as V1 counts that element's sites, in the structure's order.", "Our list of phases has no other structure of this formula, so none was compared."], "structure": {"cell": {"a": 3.085, "c": 11.062}, "sites": [["V", "2g", 0, 0, 0.3529], ["V", "2h", "1/3", "2/3", 0.163], ["C", "2i", "2/3", "1/3", 0.2553], ["As", "1a", 0, 0, 0], ["P", "1d", "1/3", "2/3", 0.5]], "relaxed_in": "r²SCAN", "before_relaxation": {"source": "a calculated one from the Open Quantum Materials Database", "space_group": "P-6m2", "cell": {"a": 3.082, "c": 11.168}, "sites": [["V", "2g", 0, 0, 0.3531], ["V", "2h", "1/3", "2/3", 0.1642], ["C", "2i", "2/3", "1/3", 0.2561], ["As", "1a", 0, 0, 0], ["P", "1d", "1/3", "2/3", 0.5]]}}, "values": {"formation_energy_eV_per_atom": -0.702, "energy_above_hull_meV_per_atom": 6, "cohesive_energy_eV_per_atom": 5.72, "band_gap_eV": 0.0, "states_at_fermi_level_per_eV_per_atom": 0.5, "unenhanced_sommerfeld_coefficient_mJ_per_K2_per_mol_of_atoms": 1.19, "density_g_per_cm3": 6.08, "volume_Å3_per_atom": 11.39, "magnetic_order": "none", "dimensions_of_bonding": 3, "is_polar": false, "nearest_neighbours_Å": {"V–C": 2.05, "V–P": 2.41, "V–As": 2.53}, "neighbours": {"V1": "3 C at 2.08 Å, 3 P at 2.41 Å and 10 V (3 at 2.75, 6 at 3.08 and 1 at 3.25 Å) [VC₃P₃ octahedron, angles 79 to 96°]", "V2": "3 C at 2.05 Å, 3 As at 2.53 Å and 9 V (3 at 2.75 and 6 at 3.08 Å) [VC₃As₃ octahedron, angles 75 to 97°]", "C": "6 V (3 at 2.05 and 3 at 2.08 Å)", "As": "6 V at 2.53 Å", "P": "6 V at 2.41 Å"}, "lowest_mixture_of_other_formulas": [{"formula": "V2CP", "space_group": "P6_3/mmc", "share_of_atoms": 0.5, "formation_energy_eV_per_atom": -0.783, "structure_is_from": "the Materials Project"}, {"formula": "VAs", "space_group": "Cmcm", "share_of_atoms": 0.25, "formation_energy_eV_per_atom": -0.658, "structure_is_from": "the Materials Project"}, {"formula": "V6C5", "space_group": "P3_112", "share_of_atoms": 0.229, "formation_energy_eV_per_atom": -0.662, "structure_is_from": "the Materials Project"}, {"formula": "C", "share_of_atoms": 0.021}], "energy_above_that_mixture_meV_per_atom": 6}, "notes_on_the_results": {"notes": ["Through its 3 C and 3 P, V1 shares a face with 1 V, edges with 9 V, and corners with 9 V (V–C/P–V 137 to 179°). Through its 3 C and 3 As, V2 shares a face with 1 V, edges with 9 V, and corners with 9 V (V–C/As–V 139 to 179°).", "The formation energy is relative to bcc V, graphite, black As (not its usual form) and black P (measured enthalpies usually start from red P or else from white P, which lies higher).", "No lower state came from starting with parallel or opposed spins."]}, "run_times": {"relaxation_and_ground_state": ["The learned potential PET-OMat, first guess at the structure, which DFT may not use (8 atoms): 11 s on 4 vCPUs (AMD EPYC).", "r²SCAN single point, 11 runs: from 10 s (8 atoms, 576 k-points, light settings) to 34 s (16 atoms, 288 k-points, spin-polarised, light settings) on 4 vCPUs (AMD EPYC), summing to 3.3 min.", "r²SCAN single point, 4 runs (16 atoms, 288 k-points, spin-polarised, light settings): 14 to 20 s each on 16 vCPUs (AMD EPYC), summing to 69 s.", "r²SCAN relaxation (8 atoms, 576 k-points, 5 steps): 22 s on 4 vCPUs (AMD EPYC).", "r²SCAN single point with band energies (8 atoms, 676 k-points, bands at 204 k-points): 20 s on 4 vCPUs (AMD EPYC).", "Together these used 35 vCPU-minutes."]}}